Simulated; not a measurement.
{"formula": "C16H8N6", "space_group": "P2_1/c", "property": "refractive index and optical absorption", "method": {"name": "r²SCAN+rVV10 by independent particles, moved to HSE06's gap, without excitons, local fields, phonons or spin–orbit coupling", "program": "dft", "known_error": "In our tests on three crystals of molecules or rare-gas atoms the refractive index was 6 to 9% too high, partly because their relaxed cells are denser than the measured ones."}, "notes": ["Local fields, which are strong in a molecule or a molecular ion, would lower the index most along its bonds, and can halve the birefringence.", "The onsets rest on HSE06's gap, which is too narrow in such crystals, and leave out excitons, which lower a real edge and so take back much of that error, or reverse it. In our two tests, that gap lay 0.3 and 0.4 eV above the measured edge of absorption.", "Coordinates of k are in the reciprocal axes of the conventional cell."], "caution": "The crystal's structure or ground state is in some doubt; see the notes after the results.", "structure": {"cell": {"a": 4.748, "b": 12.051, "c": 11.137, "beta": 91.67}, "sites": [["C", "4e", 0.0161, 0.1709, 0.165], ["C", "4e", 0.0474, 0.1486, 0.509], ["C", "4e", 0.1338, 0.7351, 0.0183], ["C", "4e", 0.149, 0.6739, 0.4411], ["C", "4e", 0.1931, 0.2415, 0.6946], ["C", "4e", 0.21, 0.1511, 0.616], ["C", "4e", 0.3349, 0.581, 0.4726], ["C", "4e", 0.3918, 0.0605, 0.6441], ["H", "4e", 0.0057, 0.0996, 0.2237], ["H", "4e", 0.0689, 0.0798, 0.4477], ["H", "4e", 0.2611, 0.7331, 0.1004], ["H", "4e", 0.3166, 0.2419, 0.7779], ["N", "4e", 0.2858, 0.0173, 0.919], ["N", "4e", 0.4643, 0.0147, 0.3335], ["N", "4e", 0.4546, 0.0995, 0.9466]], "relaxed_in": "r²SCAN+rVV10", "starting_structure": "a measured one from the Crystallography Open Database"}, "values": {"refractive_index_at_long_wavelengths": 1.88, "electronic_permittivity": 3.55, "refractive_index_at_589_nm": 1.97, "refractive_index_at_589_nm_by_polarisation": {"at 34° from c": 1.61, "at 36° from a": 2.09, "along b": 2.16}, "birefringence_at_long_wavelengths": 0.471, "birefringence_at_589_nm": 0.547, "abbe_number": 13, "onset_of_direct_absorption_at_1_per_μm_eV": 3.04, "onset_above_band_gap_eV": 0.02, "onset_of_direct_absorption_at_10_per_μm_eV": 4.21, "direct_absorption_at_589_nm_per_μm": 0, "efficiency_of_an_ideal_solar_cell_0.5_μm_thick_by_direct_absorption_percent": 2.8}, "ground_state": {"method": "r²SCAN+rVV10", "program": "dft", "energy_above_hull_meV_per_atom": 347, "magnetic_order": "none"}, "notes_on_the_results": {"notes": ["Every transition is moved up by 1.34 eV, which makes the least direct gap 3.02 eV, as in HSE06. That is also its band gap.", "The transition across r²SCAN+rVV10's least direct gap, at the zone-boundary point k = (0.5, 0, 0), is weak: its Kane energy 2|p|²/m is 0.03 eV, as a mean over polarisations. The first transition at that point whose mean Kane energy is 1 eV or more lies 1.40 eV higher.", "Some polarisation reaches 1 per μm at 3.02 eV, and each has done so by 3.73 eV. But they don't all reach it at once until 4.19 eV.", "Up to 10 eV, the mean ε₂, smoothed by 0.1 eV, has 6 peaks, of which the lowest in energy and the most prominent are 0.24 at 3.2 eV, 13 at 4.4 eV, 3.4 at 6.8 eV and 3.8 at 9.6 eV.", "Sunlight (AM1.5G) offers 1.8 mA/cm² above the band gap of 3.02 eV, of which a film 500 nm thick on a mirror, with no reflection at its front, absorbs 1.1. With only the radiative loss of a perfect absorber with that gap, a film's efficiency would be 2.8%.", "The remaining notes are on the crystal's structure and ground state.", "Its volume ends 7% smaller than in the measured structure from which it began. The calculation leaves out thermal and zero-point expansion.", "In our tests on crystals of molecules, so narrow a gap in r²SCAN+rVV10 was typically 25 to 40% narrower than HSE06's, which may itself be too narrow."]}, "run_times": {"this_property": ["HSE06 single point with band energies (60 atoms, 20 k-points, bands at 7 k-points): 37 s on 32 vCPUs (Intel Xeon).", "r²SCAN+rVV10 single point with independent-particle optics (60 atoms, 36 k-points, 18-point k-mesh for the optics, 252 bands, k·p interpolation between the k-points): 84 s on 16 vCPUs (Intel Xeon).", "r²SCAN+rVV10 single point with independent-particle optics (60 atoms, 36 k-points, 1 k-point for the optics, 79 empty bands): 33 s on 16 vCPUs (Intel Xeon).", "Together these used 51 vCPU-minutes."]}}